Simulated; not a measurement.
{"formula": "YVSeS3", "space_group": "P-1", "property": "one free layer's structure and bands, and the energy to peel it off the crystal", "method": {"name": "r²SCAN+rVV10, with HSE06 for the gap that is marked so", "program": "dft", "known_error": "In our tests its exfoliation energies lay within the wide scatter of measurements for three crystals and 35% under the one measurement for a fourth, the gaps of 11 monolayers were on average a fifth narrower than tunnelling spectra give on a substrate (which itself narrows them), and the ionisation energies of three dichalcogenides were within 0.15 eV of the usual values on a substrate, so that with the narrow gaps their affinities came out 0.4 to 0.6 eV too large, while wide-gap BN's ionisation energy was 1.5 eV too small. Those tests were all without HSE06."}, "notes": ["Here k is in the reciprocal vectors of the layer's cell.", "The layer's values leave out spin–orbit coupling.", "The shortest contact between the crystal's layers is S–S.", "The layer was relaxed with about 14 Å of vacuum between its images, keeping its symmetry, and wasn't tested for distortions or unstable vibrations. Its cell is converged to about 0.3% by its stress, with any steps made between relaxations in fixed cells.", "The space group and the ground state are the bulk crystal's, as are the sizes of the errors in the later notes, though their warnings about the method hold for the layer too.", "The remaining notes are on the crystal's structure and ground state.", "The gap in r²SCAN+rVV10 is typically 20 to 30% too narrow, by our tests."], "caution": "Some of these results are doubtful; see the notes after them.", "values": {"exfoliation_energy_meV_per_Å2": 16.2, "exfoliation_energy_meV_per_atom": 58, "layer_band_gap_eV": 1.43, "layer_gap_is_direct": false, "layer_least_direct_gap_eV": 1.57, "layer_valence_top_at": "k = (0.5, 0)", "layer_conduction_bottom_at": "Γ", "layer_band_gap_hse06_eV": 2.13, "layer_ionisation_energy_eV": 6.68, "layer_electron_affinity_eV": 5.25, "layer_magnetic_order": "none", "layer_thickness_between_outermost_nuclei_Å": 5.51, "layer_strain_when_freed_percent": {"least": 0.0, "greatest": 0.3}, "layer_spacing_in_the_crystal_Å": 6.98, "shortest_contact_between_layers_Å": 3.51}, "structure": {"free_layer": {"layer_group_in_its_standard_setting": "p-1", "cell": {"a": 6.542, "b": 6.726, "gamma": 99.26}, "columns": ["element", "x", "y", "height_Å"], "atoms": [["Y", 0.2004, 0.7958, -0.417], ["Y", 0.7995, 0.2041, 0.417], ["V", 0.7004, 0.7505, -1.381], ["V", 0.2996, 0.2495, 1.381], ["Se", 0.4282, 0.7189, -2.754], ["Se", 0.5718, 0.2811, 2.754], ["S", 0.9244, 0.0129, -1.828], ["S", 0.8836, 0.5101, -1.505], ["S", 0.4023, 0.2099, -0.623], ["S", 0.5977, 0.7901, 0.623], ["S", 0.1164, 0.4899, 1.505], ["S", 0.0756, 0.9871, 1.828]], "relaxed_in": "r²SCAN+rVV10"}, "bulk_crystal": {"cell": {"a": 6.538, "b": 6.71, "c": 6.998, "alpha": 86.5, "beta": 91.49, "gamma": 80.67}, "sites": [["Y", "2i", 0.2044, 0.2006, 0.0601], ["V", "2i", 0.2901, 0.7622, 0.8039], ["Se", "2i", 0.4466, 0.2572, 0.3941], ["S", "2i", 0.0664, 0.0321, 0.7396], ["S", "2i", 0.1043, 0.5243, 0.7812], ["S", "2i", 0.4058, 0.7822, 0.0906]], "relaxed_in": "r²SCAN+rVV10", "starting_structure": "a calculated one from the Open Quantum Materials Database"}}, "ground_state": {"method": "r²SCAN+rVV10", "program": "dft", "energy_above_hull_meV_per_atom": 132, "magnetic_order": "none"}, "notes_on_the_results": {"notes": ["Where the edges lie is less sure than the gap, since other valleys may come close.", "In HSE06, by the DFT code, at the same positions and without spin–orbit coupling, the layer's gap is 2.13 eV, indirect by 0.15 eV. The crystal's gap in HSE06 is 1.83 eV."]}, "run_times": {"this_property": ["r²SCAN+rVV10 single point, 7 runs (12 atoms, 4×4×4 k-mesh): 5 to 9 s each on 16 vCPUs (AMD EPYC), summing to 55 s.", "r²SCAN+rVV10 single point, 2 runs (12 atoms, 16 k-points, cell with vacuum): 16 to 18 s each on 4 vCPUs (AMD EPYC).", "r²SCAN+rVV10 relaxation in a fixed cell, 5 runs (12 atoms, 16 k-points, cell with vacuum): from 8 s (4 steps) to 16 s (6 steps) on 16 vCPUs (AMD EPYC), summing to 56 s.", "r²SCAN+rVV10 single point with band energies, 3 runs (12 atoms, 16 k-points, cell with vacuum): from 10 s (bands at 17 k-points) to 14 s (bands at 54 k-points) on 16 vCPUs (AMD EPYC), summing to 36 s.", "HSE06 single point with band energies (12 atoms, 9 k-points, bands at 3 k-points, cell with vacuum): 13 s on 32 vCPUs (AMD EPYC).", "HSE06 single point with band energies (12 atoms, 48 k-points, bands at 4 k-points): 17 s on 16 vCPUs (AMD EPYC).", "Together these used 53 vCPU-minutes."]}}